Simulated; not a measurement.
{"formula": "Ba3CaBi2O9", "space_group": "P-3m1", "property": "Seebeck coefficient against doping and temperature", "of": {"carriers": "holes"}, "method": {"name": "Boltzmann equation at a constant relaxation time, on HSE06's bands with spin–orbit coupling", "program": "The DFT code and BoltzTraP2 26.3.1", "known_error": "In our tests on 16 doped crystals with gaps under 1 eV in r²SCAN, it missed 66 measured coefficients by 20 μV/K in the median, and nine in ten by under 70. Our tests had bands that were fitted to HSE06's levels at fewer k-points."}, "notes": ["Each mass is that of one parabolic band with as many holes and the same conductivity or Seebeck coefficient.", "The values without an axis are for grains of all orientations side by side.", "While one sign of carrier conducts, the coefficient depends on how the relaxation time changes with energy, and not on its length. The second set of values has scattering in proportion to the density of states, which in doped crystals missed measurements by more, nearly always falling short, and sometimes had the wrong sign.", "Doping only moves the Fermi level in the static crystal's bands, which is crude at 10²¹ per cm³. Phonon drag and polarons are left out, and whether the crystal can be so doped or so heated isn't calculated."], "caution": "Some of these results are doubtful; see the notes after them.", "values": {"net_doping_per_cm3": [1e+18, 1e+19, 1e+20, 1e+21], "seebeck_coefficient_microvolt_per_K": {"300 K": [744, 546, 350, 167], "600 K": [828, 630, 432, 237], "900 K": [846, 668, 470, 273]}, "seebeck_coefficient_with_scattering_by_density_of_states_microvolt_per_K": {"300 K": [681, 483, 288, 121], "600 K": [784, 585, 388, 199], "900 K": [-312, 606, 438, 243]}, "seebeck_coefficient_by_axis_microvolt_per_K": {"a": {"300 K": [747, 549, 353, 169], "600 K": [829, 631, 433, 238], "900 K": [846, 668, 470, 273]}, "c": {"300 K": [736, 538, 341, 158], "600 K": [824, 625, 428, 234], "900 K": [845, 667, 469, 272]}}, "conductivity_over_relaxation_time_1e18_per_ohm_m_s": {"300 K": [0.012, 0.12, 1.2, 11], "600 K": [0.0099, 0.099, 0.98, 9.4], "900 K": [0.0085, 0.084, 0.84, 8.2]}, "conductivity_over_relaxation_time_by_axis_1e18_per_ohm_m_s": {"a": {"300 K": [0.013, 0.13, 1.3, 12], "600 K": [0.011, 0.11, 1.1, 11], "900 K": [0.0096, 0.095, 0.95, 9.2]}, "c": {"300 K": [0.0097, 0.097, 0.96, 8.5], "600 K": [0.0074, 0.074, 0.74, 7.0], "900 K": [0.0063, 0.063, 0.62, 6.0]}}, "undoped_seebeck_coefficient_microvolt_per_K": {"900 K": -614}, "undoped_seebeck_coefficient_with_scattering_by_density_of_states_microvolt_per_K": {"900 K": -706}, "undoped_seebeck_coefficient_by_axis_microvolt_per_K": {"a": {"900 K": -616}, "c": {"900 K": -607}}, "undoped_conductivity_over_relaxation_time_1e18_per_ohm_m_s": {"900 K": 0.0033}, "undoped_conductivity_over_relaxation_time_by_axis_1e18_per_ohm_m_s": {"a": {"900 K": 0.0037}, "c": {"900 K": 0.0024}}, "undoped_carriers_of_each_sign_per_cm3": {"900 K": 3e+16}, "fermi_level_below_the_valence_band_top_eV": {"300 K": [-0.16, -0.1, -0.04, 0.04], "600 K": [-0.38, -0.26, -0.14, -0.01], "900 K": [-0.62, -0.44, -0.26, -0.07]}, "conductivity_mass_in_electron_masses": {"300 K": [2.3, 2.3, 2.3, 2.5], "600 K": [2.9, 2.9, 2.9, 3.0], "900 K": [3.3, 3.3, 3.4, 3.5]}, "seebeck_mass_in_electron_masses": {"300 K": [7.0, 7.0, 7.0, 7.1], "600 K": [6.7, 6.7, 6.7, 6.6], "900 K": [6.0, 6.0, 6.0, 5.9]}, "highest_power_factor_over_relaxation_time_1e10_W_per_m_K2_s": {"300 K": 31, "600 K": 53, "900 K": 61}, "doping_at_that_power_factor_per_cm3": {"300 K": 1e+21, "600 K": 1e+21, "900 K": 1e+21}, "seebeck_coefficient_at_that_power_factor_microvolt_per_K": {"300 K": 167, "600 K": 237, "900 K": 273}, "gap_of_these_bands_eV": 1.38}, "structure": {"cell": {"a": 6.065, "c": 7.454}, "sites": [["Ba", "1a", 0, 0, 0], ["Ba", "2d", "1/3", "2/3", 0.3392], ["Ca", "1b", 0, 0, 0.5], ["Bi", "2d", "1/3", "2/3", 0.8301], ["O", "3e", 0.5, 0, 0], ["O", "6i", 0.1716, 0.8284, 0.6794]], "relaxed_in": "r²SCAN", "starting_structure": "a calculated one from the Alexandria database"}, "ground_state": {"method": "r²SCAN", "program": "dft", "energy_above_hull_meV_per_atom": 7, "magnetic_order": "none"}, "notes_on_the_results": {"notes": ["HSE06's levels were calculated at every k-point. A rough fit to them, from r²SCAN's bands, served only to choose the first of those k-points.", "The bands have a gap of 1.38 eV, against a gap of 0.54 eV in r²SCAN with spin–orbit coupling.", "Within 0.3 eV of their top, the valence bands have maxima at A (one valley, shared by 2 bands), at Γ (one valley), at A (one valley, 0.02 eV lower), at Γ (one valley, 0.06 eV lower) and further off at other points. Valleys with a barrier of under 15 meV between them count as one. Where two bands cross, the interpolation can make the crossing look like a valley.", "The sums count the calculated bands' states within 1.2 eV of the band edges, with BoltzTraP2's limit on the Fermi function's argument (fd._FD_XMAX) set to 60. For the second set, our script finds the mean squared velocity at each energy in bins of 0.005 meV, on up to eight randomly shifted k-meshes.", "BoltzTraP2 interpolated the bands from 120 k-points that symmetry leaves distinct, and misses further points near the edges by about 3 meV. As a check, the sums were repeated with those further points in the interpolation, with other random shifts. That changes the given tables of Seebeck coefficients and conductivities by 2% or less, with a coefficient's size taken as at least 86 μV/K and at most 500.", "The undoped crystal's own electrons and holes change the coefficient by 10 μV/K or more up to 10¹⁸ per cm³ at 900 K, and the second set's often at heavier doping and lower temperature too. Those values hang on the gap, and on giving electrons and holes the same relaxation time.", "The undoped values hang on the gap, and the coefficient above all on the assumption that electrons and holes have the same relaxation time. At 900 K they hold only for a perfect crystal, since a real one's defects can outnumber so few carriers. At 300 and 600 K so few carriers cross the gap that they aren't given.", "The highest power factor is sought among the dopings of 10¹⁷ to 10²¹ per cm³ that give the coefficient the carriers' own sign, and leave the Fermi level within 0.5 eV of the gap. At 300, 600 and 900 K it is still rising at one of those limits.", "The remaining notes are on the crystal's structure and ground state.", "The crystal lies 7 meV per atom above another structure of this formula, one from the Materials Project in space group Immm.", "At its size, the gap in r²SCAN is typically 20 to 40% too narrow, by our tests, and can be under half the real one."]}, "run_times": {"this_property": ["r²SCAN+SOC single point with band energies, 5 runs (15 atoms, 100 k-points): from 15 s (bands at 2 k-points) to 49 s (bands at 114 k-points) on 16 vCPUs (Intel Xeon), summing to 2.0 min.", "Gaussian-process model of a hybrid's correction to the bands, 4 runs: 1 to 2 s each on 4 vCPUs (AMD EPYC), summing to 5 s.", "HSE06+SOC single point with band energies, 3 runs (15 atoms, 18 k-points, light settings): from 3.8 min (bands at 12 k-points) to 6.0 min (bands at 18 k-points) on 16 vCPUs (Intel Xeon), summing to 14 min.", "HSE06+SOC single point with band energies, 3 runs (15 atoms, 18 k-points, light settings): from 4.5 min (bands at 14 k-points) to 10 min (bands at 70 k-points) on 16 vCPUs (Intel Xeon), summing to 22 min.", "BoltzTraP2, band interpolation and Boltzmann transport, 2 runs (15 atoms, 15 bands): 27 s (148 irreducible k-points) and 36 s (120 irreducible k-points) on 4 vCPUs (Intel Xeon).", "BoltzTraP2, band interpolation and search for valleys (15 atoms, 15 bands, 120 irreducible k-points): 3 s on 4 vCPUs (Intel Xeon).", "Together these used 10 vCPU-hours."]}}